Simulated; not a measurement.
{"formula": "Ru2NbSi", "space_group": "P4/mmm", "property": "Bader charges", "method": {"name": "r²SCAN, with Bader's analysis of the density", "program": "our DFT code", "known_error": "In our tests on over 100 crystals, our DFT code's and VASP's mean charges of an element differed by 0.01 e in the median, and by about 0.3 e at most, in perchlorates, where our DFT code's match a calculation with all the electrons."}, "notes": ["A Bader charge is not an oxidation state: in a salt it's usually smaller, and in an alloy it also counts how the atoms share the space.", "Our own script averages the atoms' charges, and gives any maximum of the density on a bond between two like atoms of a non-metal or metalloid to those atoms.", "Electrons between the atoms, as in an electride, count as an atom's unless the density has a maximum there."], "structure": {"cell": {"a": 2.953, "c": 6.413}, "sites": [["Ru", "2g", 0, 0, 0.2822], ["Nb", "1c", 0.5, 0.5, 0], ["Si", "1d", 0.5, 0.5, 0.5]], "relaxed_in": "r²SCAN", "starting_structure": "a calculated one from the Alexandria database"}, "values": {"mean_charges_e": {"Ru": -0.89, "Nb": 1.07, "Si": 0.71}, "mean_basin_volumes_Å3": {"Ru": 16.3, "Nb": 13.3, "Si": 10.0}}, "ground_state": {"method": "r²SCAN", "program": "our DFT code", "energy_above_hull_meV_per_atom": 61, "magnetic_order": "none"}, "run_times": {"this_property": ["Our DFT code, r²SCAN single point with Bader charges (4 atoms, 3,584 k-points): 17 s on 4 vCPUs (AMD EPYC)."]}}